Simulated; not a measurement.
{"formula": "InO2H", "space_group": "Pnnm", "property": "Bader charges", "method": {"name": "r²SCAN, with Bader's analysis of the density", "program": "our DFT code", "known_error": "In our tests on over 100 crystals, our DFT code's and VASP's mean charges of an element differed by 0.01 e in the median, and by about 0.3 e at most, in perchlorates, where our DFT code's match a calculation with all the electrons."}, "notes": ["A Bader charge is not an oxidation state: in a salt it's usually smaller, and in an alloy it also counts how the atoms share the space.", "Our own script averages the atoms' charges, and gives any maximum of the density on a bond between two like atoms of a non-metal or metalloid to those atoms.", "The remaining notes are on the crystal's structure and ground state.", "A measured crystal that otherwise matches it is reported with a distortion to a lower symmetry, which the calculated one lacks.", "A real form can lie above another if it is made at high pressure or temperature. DFT can also misrank two forms, as r²SCAN puts rutile above anatase, and hcp Co above bcc.", "The gap in r²SCAN is typically 20 to 30% too narrow, by our tests."], "values": {"mean_charges_e": {"In": 1.98, "O": -1.3, "H": 0.63}, "mean_basin_volumes_Å3": {"In": 11.7, "O": 13.1, "H": 1.1}}, "structure": {"cell": {"a": 4.519, "b": 5.272, "c": 3.286}, "sites": [["In", "2a", 0, 0, 0], ["O", "4g", 0.2203, 0.3692, 0], ["H", "2c", 0, 0.5, 0]], "relaxed_in": "r²SCAN", "starting_structure": "a calculated one from the Materials Project"}, "ground_state": {"method": "r²SCAN", "program": "our DFT code", "energy_above_hull_meV_per_atom": 17, "magnetic_order": "none"}, "notes_on_the_results": {"notes": ["The remaining notes are on the crystal's structure and ground state.", "The crystal lies 17 meV per atom above another structure of this formula, a measured one (COD 1527723) in space group Pmn2_1."]}, "run_times": {"this_property": ["Our DFT code, r²SCAN single point with Bader charges (8 atoms, 480 k-points): 8 s on 4 vCPUs (AMD EPYC)."]}}